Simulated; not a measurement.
{"formula": "BaGdCuSe2S", "space_group": "Cmcm", "property": "magnetic ground state among collinear orders", "method": {"name": "r²SCAN+rVV10", "program": "dft", "known_error": "On compounds whose moments are Gd's in our tests, it told rightly whether a magnet has a net moment or is an antiferromagnet in 74 of 88, and gave a net moment to 14 of the 68 antiferromagnets. Its competing phases and elements may have used any of our builds. Put on one zero, their energies agreed within 0.13 meV per atom in nine of ten, but about one magnetic run in fifty ended in another state."}, "notes": ["The moments are spins alone, and a site's is that within a sphere whose radius is about 0.4 of its atom's shortest bond.", "The gap in r²SCAN+rVV10 is typically 20 to 30% too narrow, by our tests."], "caution": "Some of these results are doubtful; see the notes after them.", "structure": {"cell": {"a": 4.114, "b": 13.791, "c": 10.41}, "sites": [["Ba", "4c", 0, 0.2643, 0.25], ["Gd", "4a", 0, 0, 0], ["Cu", "4c", 0, 0.53, 0.25], ["Se", "8f", 0, 0.3616, 0.5627], ["S", "4c", 0, 0.9385, 0.25]], "relaxed_in": "r²SCAN+rVV10", "starting_structure": "a calculated one from the Open Quantum Materials Database"}, "values": {"magnetic_order": "antiferromagnetic", "kind_of_order_is_decided_in_this_method": true, "net_moment_μB_per_formula_unit": 0.0, "site_moments_μB": {"Gd": [6.96, -6.96]}, "list_of_orders": [{"order": "the ground state's order (spins opposed in all of the Gd–Gd pairs at 4.11 Å, all at 5.21 Å and half at 7.20 Å)", "energy_meV_per_magnetic_atom": -1.4}, {"order": "spins opposed in none of the Gd–Gd pairs at 4.11 Å, all at 5.21 Å and none at 7.20 Å", "energy_meV_per_magnetic_atom": -1.1}, {"order": "spins opposed in none of the Gd–Gd pairs at 4.11 Å, all at 5.21 Å and all at 7.20 Å", "energy_meV_per_magnetic_atom": -1.1}, {"order": "spins opposed in all of the Gd–Gd pairs at 4.11 Å, half at 5.21 Å and half at 7.20 Å", "energy_meV_per_magnetic_atom": -0.9}, {"order": "parallel spins", "energy_meV_per_magnetic_atom": 0}]}, "ground_state": {"method": "r²SCAN+rVV10", "program": "dft", "energy_above_hull_meV_per_atom": 0}, "notes_on_the_results": {"notes": ["By their coarse meshes of k-points, the list's energies can be several meV off.", "Spins are opposed in all of the Gd–Gd pairs at 4.11 Å and in all at 5.21 Å. The spins form alternating (112) layers, 3.1 Å apart. The pairs that S bridges at over 140° are Gd–S–Gd at 5.21 Å (144°), all opposed.", "This is the lowest state found from nine collinear starts. The list's distances and energies, per Gd, are from rougher runs with fewer k-points, on the structure relaxed from parallel spins. With the full k-points, and relaxed only where that promised a gain, this state lies 1.0 meV per Gd below parallel spins. Relaxing this order promised next to no gain, so its structure is the one to which the parallel start relaxed. The list leaves out further states, from −0.7 up."]}}